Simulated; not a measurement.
{"material": "amorphous Y₀.₉Ti₀.₁O₀.₉₄N₀.₄ on monolayer WSe₂", "family": "amorphous insulators on monolayer channels", "design": {"channel": "WSe2", "host": "Y", "guest": "Ti", "share": 0.1, "nitrogen": 0.3}, "what": "one periodic stack of amorphous Y₀.₉Ti₀.₁O₀.₉₄N₀.₄ and monolayer WSe₂, with two interfaces", "formula": "Ti5W12Y45H8N21O50Se24", "method": "A stack is periodic, with one perfect trigonal prismatic sheet of 12 formula units between the two faces of a film of the insulator. The film was melted and quenched alone by the learned potential PET-MAD, with every mass set to 25 u, and four hydrogens on each face, which extra anions balance (two H₂O in an oxide). Restraints kept it within 21 Å, the anions apart, and each hydrogen on an anion near its face. That potential, with D3's dispersion, laid the sheet on the film and set the stack's height. Then r²SCAN+rVV10 relaxed its atoms for up to about eight steps at Γ, and r²SCAN at one other k-point lined up the sheet and the film's middle by the potentials at their atoms. The insulator's edges are medians over 6 cells of the glass alone, which PET-MAD quenched and r²SCAN relaxed. They are from PBE0 with 1/ε∞ of exact exchange, in one snapshot of PET-MAD's zero-point and 300 K vibrations. The sheet is cut from the 2H crystal, as r²SCAN+rVV10 relaxes that. Its edges are the free sheet's in HSE06, each moved as spin–orbit coupling moves r²SCAN's. The code is our DFT code, but for the crystal, the spin–orbit shifts and the glass's ε∞, which are VASP's.", "check_against_measurements": {"summary": "This method failed its check, against 20 barriers for holes by photoemission on MoS₂ and WS₂ of one or more layers. A change of insulator was 1.31 eV off (root mean square), where 0.5 was allowed and predicting no change gives 1.28. The values were 1.0 eV off, and the worst, one each of TiO₂ and ZnO, 2.5 eV. Three changes of channel on silica were 0.95 eV off, against 0.57. Six conduction edges by internal photoemission were from 0.4 eV too low to 1.4 eV too high. These figures are from before hydrogen was tethered to the anions in the melt. The channel's gap, which the barrier for electrons subtracts, is unchecked, as are the density, the permittivity and the bonds.", "properties": {}}, "caveats": ["The barriers rest on the dipoles of the film's faces, which the potential and the assumed amount of hydrogen set, and the standard errors leave that out. The potential feels no long-range field, and nothing keeps a film unpolarised. So a stack's barriers are for the film's middle, between faces whose own can differ by 2 eV. An insulator that is grown on a sheet may meet it quite differently, and its screening of the sheet's gap isn't included.", "A stack has a gap if r²SCAN gives it over 0.3 eV at its one k-point. The others are averaged in, and the mean is unsound if they are the majority.", "By our own rule, a cell is partly crystallised if its cations' strongest Bragg peak is over half a perfect crystal's. Glassy ones have 0.15 to 0.4 of it, and some lie between.", "The hybrid's gaps of these glasses can miss those of real films by about 2 eV either way. Silica's is 9.9 eV against a measured 8.9 (Afanas'ev and Stesmans, 2000).", "The quick quench leaves defects in some films, such as molecules of water, or silicon with under four anions."], "this_stack": {"electron_barrier_ev": 2.09, "hole_barrier_ev": 0.176, "r2scan_gap_at_one_k_point_ev": 0.896}, "mean_of_all_stacks": {"electron_barrier_ev": 2.295, "hole_barrier_ev": -0.026, "percent_with_a_gap": 100.0}, "partly_crystallised": false, "strongest_bragg_peak_of_the_cations": 0.396, "closest_pair_across_without_hydrogen": {"atoms": "Se–N", "angstrom": 3.03}, "hydrogens_on_no_anion": 0, "oxygens_with_two_or_more_hydrogens": 0, "quench_ps": 14.4, "structure_from_learned_potential": {"lattice_angstrom": [[11.424, 0.0, 0.0], [-5.712, 9.894, 0.0], [0.0, 0.0, 25.58]], "sites_fractional": [["W", 0.1821, 0.6833, 0.0566], ["Se", 0.8505, 0.3497, 0.9904], ["Se", 0.851, 0.3528, 0.1184], ["W", 0.3484, 0.0146, 0.0556], ["Se", 0.0173, 0.6844, 0.9906], ["Se", 0.0155, 0.6823, 0.1219], ["W", 0.1813, 0.1815, 0.0573], ["Se", 0.8492, 0.8491, 0.9916], ["Se", 0.8494, 0.8479, 0.1223], ["W", 0.3499, 0.5183, 0.0569], ["Se", 0.0139, 0.1793, 0.9927], ["Se", 0.0146, 0.1828, 0.1224], ["W", 0.5165, 0.8492, 0.0563], ["Se", 0.1833, 0.5179, 0.9922], ["Se", 0.1826, 0.5165, 0.1218], ["W", 0.5176, 0.3502, 0.0563], ["Se", 0.1814, 0.0164, 0.9912], ["Se", 0.1835, 0.0157, 0.1217], ["W", 0.6829, 0.6829, 0.0565], ["Se", 0.349, 0.3495, 0.9936], ["Se", 0.3494, 0.3501, 0.1208], ["W", 0.8482, 0.0138, 0.0575], ["Se", 0.5163, 0.6827, 0.9911], ["Se", 0.5169, 0.6838, 0.1219], ["W", 0.6844, 0.1822, 0.0553], ["Se", 0.3497, 0.8486, 0.9908], ["Se", 0.3491, 0.8495, 0.1209], ["W", 0.8502, 0.5184, 0.0551], ["Se", 0.517, 0.1827, 0.991], ["Se", 0.517, 0.1806, 0.1199], ["W", 0.0158, 0.8489, 0.0566], ["Se", 0.6819, 0.5163, 0.9906], ["Se", 0.684, 0.5164, 0.1209], ["W", 0.0169, 0.3498, 0.0562], ["Se", 0.6843, 0.0147, 0.9912], ["Se", 0.6823, 0.0167, 0.1217], ["Y", 0.7024, 0.2045, 0.6128], ["O", 0.0125, 0.5688, 0.5548], ["N", 0.1874, 0.3499, 0.892], ["Y", 0.5895, 0.5085, 0.5608], ["Y", 0.8304, 0.3808, 0.7838], ["O", 0.6892, 0.7762, 0.3533], ["Y", 0.518, 0.8306, 0.8308], ["Y", 0.3533, 0.6001, 0.5185], ["O", 0.2602, 0.8535, 0.3701], ["O", 0.311, 0.0455, 0.2921], ["Y", 0.1453, 0.7298, 0.6187], ["Y", 0.2668, 0.9371, 0.5046], ["Y", 0.042, 0.9834, 0.6342], ["O", 0.7529, 0.6331, 0.5084], ["O", 0.4023, 0.4346, 0.5069], ["O", 0.7965, 0.3299, 0.693], ["Y", 0.9218, 0.5981, 0.4833], ["O", 0.4803, 0.7043, 0.6933], ["N", 0.4794, 0.0623, 0.4551], ["O", 0.2622, 0.1751, 0.3954], ["O", 0.257, 0.0912, 0.6879], ["O", 0.5566, 0.4262, 0.4239], ["O", 0.9427, 0.0568, 0.8496], ["N", 0.7245, 0.046, 0.3253], ["Y", 0.7194, 0.4404, 0.3724], ["O", 0.3053, 0.3002, 0.6154], ["O", 0.9296, 0.2871, 0.5966], ["N", 0.7594, 0.8893, 0.4645], ["O", 0.5287, 0.1463, 0.6666], ["O", 0.3533, 0.784, 0.491], ["O", 0.3624, 0.7123, 0.3221], ["Y", 0.8836, 0.1458, 0.5169], ["N", 0.5875, 0.2106, 0.3475], ["O", 0.8343, 0.6556, 0.3974], ["Y", 0.2415, 0.2641, 0.7158], ["Y", 0.3552, 0.3953, 0.4108], ["Y", 0.8368, 0.761, 0.2971], ["O", 0.4505, 0.4282, 0.7232], ["O", 0.4659, 0.9238, 0.2448], ["Y", 0.5116, 0.158, 0.856], ["N", 0.85, 0.167, 0.7683], ["O", 0.9229, 0.3272, 0.8533], ["Y", 0.5807, 0.8206, 0.291], ["O", 0.0201, 0.1115, 0.6913], ["Y", 0.5661, 0.2681, 0.484], ["N", 0.8269, 0.7905, 0.7077], ["N", 0.2921, 0.0258, 0.8396], ["Y", 0.9479, 0.2572, 0.6894], ["Ti", 0.0645, 0.444, 0.5657], ["N", 0.206, 0.9308, 0.5911], ["Y", 0.5493, 0.1558, 0.2648], ["Y", 0.376, 0.1389, 0.6132], ["O", 0.601, 0.3105, 0.5696], ["Y", 0.2485, 0.4872, 0.2936], ["O", 0.7858, 0.8967, 0.2519], ["O", 0.1878, 0.4309, 0.7034], ["O", 0.0739, 0.6096, 0.4231], ["Y", 0.6052, 0.3609, 0.7077], ["Y", 0.0491, 0.8008, 0.3883], ["O", 0.7852, 0.393, 0.4539], ["Y", 0.1358, 0.4172, 0.8151], ["O", 0.2289, 0.5643, 0.5977], ["Y", 0.5779, 0.9447, 0.4786], ["Y", 0.9724, 0.6955, 0.7372], ["Y", 0.9017, 0.8643, 0.5163], ["O", 0.4439, 0.6305, 0.4355], ["O", 0.3772, 0.3801, 0.3219], ["Y", 0.2916, 0.6883, 0.404], ["Y", 0.6261, 0.0772, 0.7381], ["O", 0.1925, 0.778, 0.7033], ["Y", 0.0011, 0.3916, 0.4174], ["O", 0.1715, 0.2464, 0.7928], ["O", 0.0875, 0.2442, 0.2802], ["N", 0.7751, 0.259, 0.2364], ["Y", 0.8388, 0.9861, 0.3866], ["O", 0.4312, 0.8899, 0.7648], ["Y", 0.3937, 0.5245, 0.6474], ["Y", 0.2267, 0.2523, 0.5364], ["O", 0.4819, 0.5981, 0.2577], ["Ti", 0.8338, 0.1392, 0.8417], ["Y", 0.9074, 0.9722, 0.7649], ["O", 0.3295, 0.6193, 0.8127], ["N", 0.0574, 0.8346, 0.474], ["N", 0.7018, 0.5275, 0.2914], ["O", 0.1328, 0.5727, 0.2597], ["O", 0.0621, 0.8985, 0.7694], ["N", 0.674, 0.0368, 0.5538], ["O", 0.998, 0.9526, 0.3458], ["O", 0.7607, 0.5322, 0.7582], ["Y", 0.9167, 0.4842, 0.2714], ["Y", 0.3881, 0.0771, 0.3806], ["O", 0.5071, 0.6612, 0.5766], ["Y", 0.1858, 0.1393, 0.3151], ["O", 0.023, 0.0791, 0.5497], ["N", 0.4915, 0.3166, 0.227], ["Y", 0.2867, 0.667, 0.7362], ["Y", 0.2797, 0.9734, 0.7508], ["Ti", 0.5244, 0.4693, 0.2757], ["O", 0.3466, 0.1586, 0.5226], ["O", 0.2035, 0.4598, 0.3795], ["O", 0.9541, 0.6811, 0.6497], ["Y", 0.6588, 0.6726, 0.4317], ["O", 0.0151, 0.7231, 0.2973], ["O", 0.0443, 0.5412, 0.7697], ["Y", 0.2391, 0.7983, 0.2851], ["N", 0.834, 0.1649, 0.4288], ["N", 0.8757, 0.366, 0.345], ["N", 0.6427, 0.0495, 0.8517], ["O", 0.6782, 0.8212, 0.7928], ["O", 0.7295, 0.058, 0.6653], ["Ti", 0.8017, 0.7012, 0.6452], ["Y", 0.1796, 0.1493, 0.8614], ["N", 0.8291, 0.842, 0.6], ["N", 0.6262, 0.5499, 0.6457], ["Y", 0.6556, 0.8756, 0.6164], ["Y", 0.8702, 0.1249, 0.2576], ["O", 0.4105, 0.2803, 0.8791], ["Ti", 0.7396, 0.1881, 0.3669], ["Y", 0.6236, 0.6474, 0.7417], ["N", 0.1067, 0.3803, 0.5066], ["N", 0.5906, 0.2341, 0.7782], ["H", 0.7658, 0.2603, 0.1966], ["H", 0.4612, 0.9094, 0.2073], ["H", 0.3997, 0.2674, 0.2091], ["H", 0.56, 0.3629, 0.1975], ["H", 0.4511, 0.3739, 0.8884], ["H", 0.1151, 0.3406, 0.9174], ["H", 0.2763, 0.4228, 0.9072], ["H", 0.2306, 0.9287, 0.8524]]}, "structure_after_r2scan": {"lattice_angstrom": [[11.424, 0.0, 0.0], [-5.712, 9.894, 0.0], [0.0, 0.0, 25.58]], "sites_fractional": [["W", 0.2057, 0.7093, 0.0524], ["Se", 0.8749, 0.377, 0.9866], ["Se", 0.8754, 0.3789, 0.1166], ["W", 0.3729, 0.0427, 0.0513], ["Se", 0.0399, 0.7105, 0.9868], ["Se", 0.0395, 0.7096, 0.1179], ["W", 0.2063, 0.2099, 0.0532], ["Se", 0.8724, 0.876, 0.9876], ["Se", 0.8732, 0.874, 0.119], ["W", 0.3733, 0.5446, 0.053], ["Se", 0.036, 0.2047, 0.9891], ["Se", 0.0392, 0.2096, 0.119], ["W", 0.5415, 0.8776, 0.0522], ["Se", 0.2069, 0.5442, 0.9875], ["Se", 0.2065, 0.5436, 0.1184], ["W", 0.5403, 0.3764, 0.0528], ["Se", 0.2051, 0.044, 0.9869], ["Se", 0.2078, 0.043, 0.1178], ["W", 0.7066, 0.7094, 0.053], ["Se", 0.3735, 0.3774, 0.9886], ["Se", 0.3731, 0.3781, 0.1179], ["W", 0.871, 0.0401, 0.0543], ["Se", 0.5405, 0.7101, 0.9871], ["Se", 0.5405, 0.7111, 0.1183], ["W", 0.7091, 0.2087, 0.052], ["Se", 0.3735, 0.8755, 0.9864], ["Se", 0.3729, 0.8767, 0.1166], ["W", 0.8733, 0.5438, 0.0519], ["Se", 0.5424, 0.2104, 0.9868], ["Se", 0.5409, 0.2067, 0.1163], ["W", 0.0396, 0.8764, 0.0527], ["Se", 0.7056, 0.5429, 0.9871], ["Se", 0.7071, 0.5426, 0.1181], ["W", 0.0408, 0.3766, 0.0526], ["Se", 0.7089, 0.0424, 0.9867], ["Se", 0.7056, 0.0425, 0.1189], ["Y", 0.6941, 0.1959, 0.6131], ["O", 0.008, 0.5621, 0.5543], ["N", 0.1906, 0.3501, 0.8913], ["Y", 0.586, 0.5049, 0.5624], ["Y", 0.8218, 0.3689, 0.7845], ["O", 0.684, 0.7727, 0.3546], ["Y", 0.5092, 0.822, 0.8302], ["Y", 0.3454, 0.5904, 0.5202], ["O", 0.2547, 0.8468, 0.3714], ["O", 0.3067, 0.0405, 0.2936], ["Y", 0.1337, 0.718, 0.6202], ["Y", 0.2585, 0.9275, 0.5069], ["Y", 0.0368, 0.9794, 0.6335], ["O", 0.7479, 0.6258, 0.5086], ["O", 0.3979, 0.4269, 0.5082], ["O", 0.7866, 0.3164, 0.6946], ["Y", 0.9165, 0.5907, 0.4834], ["O", 0.4725, 0.6953, 0.6945], ["N", 0.4755, 0.0562, 0.4571], ["O", 0.2577, 0.1708, 0.3975], ["O", 0.2513, 0.0831, 0.6891], ["O", 0.5514, 0.423, 0.4246], ["O", 0.9374, 0.0518, 0.8525], ["N", 0.7144, 0.0392, 0.328], ["Y", 0.7119, 0.4329, 0.3738], ["O", 0.2933, 0.2888, 0.6168], ["O", 0.9214, 0.2787, 0.5971], ["N", 0.7563, 0.885, 0.4665], ["O", 0.5217, 0.1352, 0.6671], ["O", 0.3437, 0.7743, 0.493], ["O", 0.3578, 0.7058, 0.3235], ["Y", 0.8752, 0.1347, 0.5182], ["N", 0.5798, 0.2058, 0.3492], ["O", 0.8272, 0.6503, 0.3961], ["Y", 0.2333, 0.2545, 0.716], ["Y", 0.3501, 0.3913, 0.4123], ["Y", 0.8317, 0.7561, 0.2995], ["O", 0.4422, 0.4187, 0.7239], ["O", 0.4596, 0.9183, 0.2462], ["Y", 0.5023, 0.1456, 0.8558], ["N", 0.8421, 0.1588, 0.7698], ["O", 0.9166, 0.3182, 0.8547], ["Y", 0.5757, 0.816, 0.2926], ["O", 0.0114, 0.1007, 0.6929], ["Y", 0.5578, 0.2628, 0.4855], ["N", 0.8207, 0.78, 0.7108], ["N", 0.2834, 0.0145, 0.842], ["Y", 0.9372, 0.2446, 0.6893], ["Ti", 0.0574, 0.4351, 0.5662], ["N", 0.1951, 0.9198, 0.5929], ["Y", 0.5424, 0.1509, 0.2673], ["Y", 0.3686, 0.1297, 0.6146], ["O", 0.595, 0.3048, 0.5708], ["Y", 0.2449, 0.4823, 0.2951], ["O", 0.7823, 0.8966, 0.2537], ["O", 0.1793, 0.4209, 0.7084], ["O", 0.0655, 0.6021, 0.4222], ["Y", 0.5979, 0.3522, 0.7092], ["Y", 0.0428, 0.7932, 0.3892], ["O", 0.778, 0.3862, 0.4535], ["Y", 0.1262, 0.4047, 0.8116], ["O", 0.2199, 0.5506, 0.6001], ["Y", 0.5678, 0.9338, 0.4811], ["Y", 0.9644, 0.6861, 0.7394], ["Y", 0.8958, 0.8556, 0.518], ["O", 0.4395, 0.6266, 0.4376], ["O", 0.3719, 0.3755, 0.3229], ["Y", 0.2848, 0.6814, 0.4055], ["Y", 0.6176, 0.0677, 0.7364], ["O", 0.1831, 0.7692, 0.705], ["Y", 0.9955, 0.3836, 0.4185], ["O", 0.1624, 0.2312, 0.7928], ["O", 0.0831, 0.2394, 0.2822], ["N", 0.7697, 0.2547, 0.2346], ["Y", 0.8342, 0.9806, 0.3888], ["O", 0.4249, 0.8821, 0.7654], ["Y", 0.3873, 0.5149, 0.6488], ["Y", 0.2206, 0.2439, 0.5368], ["O", 0.4776, 0.5929, 0.2577], ["Ti", 0.8262, 0.1307, 0.8432], ["Y", 0.9023, 0.963, 0.7663], ["O", 0.3212, 0.611, 0.813], ["N", 0.0515, 0.8283, 0.4745], ["N", 0.6959, 0.5212, 0.2917], ["O", 0.1273, 0.5663, 0.2611], ["O", 0.0555, 0.8897, 0.7723], ["N", 0.6658, 0.0263, 0.5556], ["O", 0.9934, 0.9475, 0.347], ["O", 0.7531, 0.5191, 0.7598], ["Y", 0.9116, 0.4786, 0.2738], ["Y", 0.3819, 0.0693, 0.3834], ["O", 0.5002, 0.6528, 0.5779], ["Y", 0.1818, 0.1346, 0.3171], ["O", 0.0169, 0.071, 0.5518], ["N", 0.4826, 0.308, 0.2271], ["Y", 0.2784, 0.6583, 0.7365], ["Y", 0.2722, 0.9648, 0.7518], ["Ti", 0.5185, 0.4635, 0.2762], ["O", 0.3396, 0.149, 0.5248], ["O", 0.1994, 0.4555, 0.3809], ["O", 0.9425, 0.6631, 0.6521], ["Y", 0.6541, 0.6673, 0.4329], ["O", 0.0092, 0.7162, 0.298], ["O", 0.0362, 0.5291, 0.7707], ["Y", 0.2339, 0.7924, 0.287], ["N", 0.8307, 0.1592, 0.4306], ["N", 0.8687, 0.3544, 0.3453], ["N", 0.6354, 0.0402, 0.8572], ["O", 0.67, 0.8141, 0.7935], ["O", 0.7246, 0.049, 0.6659], ["Ti", 0.7953, 0.6921, 0.6478], ["Y", 0.1727, 0.1409, 0.8619], ["N", 0.8231, 0.8319, 0.6019], ["N", 0.6188, 0.5439, 0.6482], ["Y", 0.6486, 0.8653, 0.6178], ["Y", 0.8638, 0.1237, 0.2625], ["O", 0.4052, 0.2717, 0.8808], ["Ti", 0.7311, 0.1805, 0.3701], ["Y", 0.615, 0.6386, 0.7425], ["N", 0.102, 0.3733, 0.507], ["N", 0.5797, 0.2204, 0.7786], ["H", 0.7613, 0.2578, 0.1949], ["H", 0.4597, 0.9065, 0.2087], ["H", 0.3901, 0.2588, 0.2097], ["H", 0.5504, 0.3508, 0.1973], ["H", 0.4446, 0.3681, 0.8833], ["H", 0.1215, 0.3606, 0.9128], ["H", 0.2817, 0.4319, 0.9], ["H", 0.2096, 0.9174, 0.8502]]}, "definitions": "The barrier for holes is the channel's valence edge less the insulator's, and that for electrons is the insulator's conduction edge less the channel's. By our own rule, the glass's valence edge passes over one filled level for every 20 anions, which in oxides usually puts it 0.2 to 0.7 eV under the highest, and with nitrogen can put it further. Its conduction edge passes over up to as many empty levels that are spread over fewer than ten atoms.", "run_times": ["r²SCAN and HSE06 on the channel in our DFT code, 2 runs (3 to 12 atoms): 24 to 45 s each on 16 vCPUs (AMD EPYC, Intel Xeon).", "melt, quench and vibrations of the glass with PET-MAD, 6 runs (101 atoms): 1,977 to 2,449 s each on 4 vCPUs (AMD EPYC).", "r²SCAN relaxation of the glass in our DFT code, 6 runs (101 atoms): 224 to 475 s each on 16 vCPUs (AMD EPYC, Intel Xeon).", "levels of the glass in our DFT code, once with HSE06 and twice with dielectric-dependent PBE0, 6 runs (101 atoms): 258 to 420 s each on 16 vCPUs (AMD EPYC).", "melt and quench of the film with PET-MAD, 16 runs (129 atoms): 1,129 to 3,115 s each on 4 vCPUs (AMD EPYC, Intel Xeon).", "relaxation of the sheet on the film with PET-MAD and D3, 16 runs (165 atoms): 224 to 1,116 s each on 4 vCPUs (AMD EPYC, Intel Xeon).", "r²SCAN+rVV10 relaxation of the stack in our DFT code, 16 runs (165 atoms): 97 to 572 s each on 16 vCPUs (AMD EPYC, Intel Xeon)."]}